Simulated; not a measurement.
{"material": "amorphous SiO₂/largely crystalline HfO₂ with an oxide layer of 50% Ge and 50% Y", "family": "dipole layers between amorphous silica and largely crystalline hafnia", "design": {"dopant": "Y", "codopant": "Ge", "share": 50}, "added_cations_1e14_per_cm2": {"Ge": 3.63, "Y": 3.63}, "method": "Learned potentials made this structure. NEP89 quenched the two films, and PET-MAD relaxed them, and then, with every mass set to 25 u, melted the middle of the stack at 5000 K, held it at 3200 K for 4.5 ps, cooled it to 1400 K in 9 ps and then to 100 K, and relaxed it. r²SCAN at 500 eV (PAW, Γ point, dipole correction) then relaxed it for up to 12 steps, towards 0.12 eV/Å. Atoms tagged 0 stayed where the potentials put them, and those tagged 2 moved as one body. The undoped stacks' and crystalline oxides' values were calculated beforehand in the DFT code, with the same PAW files. A threshold shift is the vacuum step of a blank, which is the same stack with a layer of HfO₂, less this stack's.", "check_against_measurements": "This method missed its check: for six elements, differences between mean shifts were 0.32 V off, where 0.25 was allowed and predicting no change gives 0.44. That supports a large change's direction, and not its size. The other quantities are unchecked. No measured shift was compared for Ge. Measured with Y alone, in other stacks: −0.14 V for 0.1 nm of its oxide, and −0.22 V for 0.7 nm (Zheng et al., IEEE Transactions on Electron Devices, 2022).", "limits": "There is no silicon channel, gate metal or fixed charge, and the layer was put at the interface by hand. The potentials have no explicit long-range electrostatics. PET-MAD's energies favour large dipoles more than r²SCAN's do, so it probably exaggerates differences between layers. The slab's free faces can set its gap. The melt's height is fixed by an assumed volume for each oxide, which the added thickness mostly repeats.", "note": "This is one small glass. Its step scatters from glass to glass by 0.6 to 1.2 V, depending on the layer, so only the mean of many is a prediction. A state's shares are as the DFT code divides it among the atoms, and another division would give other shares.", "zero_of_the_shifts": "The blank only adds HfO₂ to HfO₂, which should shift nothing, yet its vacuum step lies 0.26 ± 0.05 V from that of the stack with no layer, for an unknown cause. So the zero of these shifts is unsure by about that much, and those from the blank were mostly more negative than the measured ones. This layer's mean shift is negative from the blank and positive from the stack with no layer, so the calculation doesn't show which way it moves a threshold.", "threshold_shift_of_all_cells_V": {"mean": -0.162, "standard_error": 0.073, "cells": 127, "mean_from_the_stack_with_no_layer": 0.098}, "r2SCAN": {"vacuum_step_hafnia_less_silica_eV": -1.209, "slab_gap_eV": 4.082, "highest_filled_state_shares": {"O": 0.95, "Si": 0.0, "Hf": 0.04, "Ge": 0.0, "Y": 0.0}, "lowest_empty_state_shares": {"O": 0.55, "Si": 0.01, "Hf": 0.19, "Ge": 0.22, "Y": 0.02}, "threshold_shift_V": -0.494, "largest_force_left_eV_per_angstrom": 0.117, "dopants": {"Ge": {"effective_coordination_number": 4.27, "oxygen_bond_angstrom": 1.791, "share_of_its_oxygens_on_Si": 0.19, "share_of_its_oxygens_on_Hf": 0.62}, "Y": {"effective_coordination_number": 4.37, "oxygen_bond_angstrom": 2.226, "share_of_its_oxygens_on_Si": 0.56, "share_of_its_oxygens_on_Hf": 0.44}}, "Si_O_Si_bridges": 42, "oxygens_on_one_Si": 12, "O_O_bonds": 0}, "structure_from_the_learned_potentials": {"cell_angstrom": [10.5, 10.5, 29.0], "elements": "O O O O O Si Si Si Si O Si Si O O O O O O O O Si Si O O Si Si O O O O Si O O Si Si O O Si O O Si Si Si Si O Si O O O O O O Si Si O O O Si O O O O O Si O O O O O Si O O Hf O Hf Hf Hf Hf O O O O O O O O O O O Hf O O O O O O O O O O O O O O Hf Hf Hf O O O O O Hf Hf Hf O O O O O Hf Hf Hf Hf Hf Hf O Hf O Hf Hf O O O O O Hf Hf O O Hf O O O O Ge O Ge O O Ge O O Y O Y O O O Y Y Ge O O O O", "tags": "0110100111100100111001010110001111000011111110111000011100000000001110012211112111212112212221211212122112122121212112121221222211221111212221121111111111111111111111", "positions_angstrom": [[1.5, 6.109, 8.547], [3.61, 5.867, 12.834], [0.233, 10.317, 16.362], [9.453, 1.032, 5.22], [1.365, 5.074, 11.664], [4.208, 8.184, 6.225], [9.647, 2.476, 6.015], [0.202, 3.943, 12.108], [0.555, 1.148, 10.456], [3.472, 9.508, 10.442], [6.858, 4.098, 9.356], [3.072, 6.487, 8.414], [7.533, 4.379, 7.916], [7.293, 5.43, 10.345], [8.498, 3.562, 5.601], [2.8, 2.696, 7.539], [1.94, 1.487, 9.648], [0.271, 2.528, 11.271], [1.923, 7.819, 11.897], [9.347, 2.106, 7.578], [7.524, 4.675, 6.33], [2.018, 6.298, 12.526], [7.769, 8.031, 7.659], [6.91, 6.94, 14.043], [6.704, 9.218, 7.689], [0.322, 7.148, 8.866], [8.251, 7.311, 11.937], [3.265, 4.152, 5.455], [8.193, 6.123, 5.945], [9.105, 8.671, 5.419], [6.724, 5.657, 15.052], [5.737, 2.958, 12.193], [9.681, 0.689, 9.644], [6.606, 1.881, 11.256], [9.963, 10.041, 5.731], [0.976, 9.902, 5.212], [5.645, 8.907, 6.504], [2.952, 1.328, 8.404], [5.634, 0.615, 10.922], [3.84, 2.016, 17.789], [8.697, 6.055, 11.013], [1.918, 9.019, 10.773], [8.094, 7.95, 13.477], [5.457, 2.878, 13.842], [9.7, 6.589, 9.88], [2.338, 2.895, 5.982], [7.847, 1.312, 12.121], [3.694, 6.609, 9.906], [5.286, 4.14, 9.564], [3.351, 7.867, 7.578], [0.69, 3.065, 5.85], [9.98, 10.101, 7.354], [4.397, 5.188, 6.093], [4.836, 10.199, 9.835], [5.865, 9.156, 9.12], [9.314, 4.761, 11.746], [5.934, 4.643, 5.89], [2.359, 10.478, 5.827], [3.961, 5.355, 7.661], [3.424, 9.337, 5.405], [2.252, 0.192, 7.459], [2.692, 1.472, 5.232], [4.458, 0.77, 8.667], [8.807, 7.499, 6.552], [10.143, 7.243, 7.415], [4.354, 6.725, 5.478], [1.07, 8.457, 9.495], [1.479, 6.36, 14.047], [7.311, 2.663, 10.006], [9.003, 0.622, 8.135], [7.481, 0.161, 7.705], [1.054, 10.314, 11.315], [3.937, 4.932, 23.359], [5.087, 3.181, 23.784], [8.151, 8.367, 19.681], [5.404, 3.226, 18.569], [0.235, 6.671, 18.421], [0.18, 10.093, 18.484], [10.337, 3.191, 23.788], [1.57, 10.214, 20.093], [1.535, 8.501, 18.15], [9.369, 2.974, 19.615], [2.645, 3.189, 23.735], [1.166, 1.642, 18.339], [5.408, 4.932, 21.97], [8.99, 0.938, 17.781], [9.265, 6.602, 19.901], [5.407, 8.434, 21.968], [10.334, 10.19, 23.783], [5.64, 10.074, 18.263], [7.892, 10.188, 23.733], [7.934, 8.438, 21.776], [5.408, 1.435, 21.965], [6.779, 10.137, 20.08], [2.642, 10.186, 23.73], [1.521, 4.74, 18.222], [4.263, 4.9, 18.128], [2.686, 1.441, 21.776], [9.289, 10.21, 19.965], [2.685, 8.439, 21.771], [6.464, 1.457, 18.241], [5.084, 10.184, 23.78], [5.082, 6.682, 23.783], [0.397, 6.724, 16.445], [5.542, 6.572, 18.32], [1.273, 10.19, 22.258], [2.804, 1.531, 19.616], [7.936, 4.936, 21.778], [10.333, 6.687, 23.784], [5.512, 6.165, 16.084], [7.89, 6.691, 23.734], [4.085, 6.781, 19.767], [6.526, 3.185, 22.258], [8.043, 1.354, 19.624], [1.276, 3.191, 22.26], [4.024, 10.301, 19.488], [6.763, 6.611, 20.068], [7.937, 1.44, 21.777], [4.074, 3.177, 20.062], [7.894, 3.188, 23.735], [2.922, 4.971, 19.676], [3.935, 8.434, 23.356], [9.185, 8.437, 23.361], [8.187, 4.865, 19.62], [6.522, 6.684, 22.259], [9.188, 4.937, 23.362], [2.641, 6.689, 23.727], [3.94, 1.434, 23.359], [3.267, 7.694, 15.337], [3.634, 5.726, 14.938], [6.524, 10.186, 22.258], [0.157, 8.439, 21.971], [1.511, 3.254, 20.154], [6.84, 3.156, 20.135], [2.663, 10.249, 15.71], [1.572, 6.693, 20.063], [9.189, 1.44, 23.363], [2.911, 8.484, 19.594], [0.158, 1.443, 21.972], [2.686, 4.934, 21.774], [1.271, 6.688, 22.255], [2.535, 4.382, 15.676], [9.642, 4.837, 18.096], [0.156, 4.938, 21.969], [5.407, 10.009, 16.24], [0.338, 3.363, 18.588], [9.542, 8.397, 18.202], [9.734, 1.249, 16.222], [6.761, 4.836, 18.195], [7.393, 9.455, 13.505], [7.668, 0.669, 13.734], [9.503, 7.99, 14.207], [9.096, 1.072, 14.626], [10.364, 4.87, 15.412], [3.999, 2.501, 14.319], [5.004, 5.545, 11.084], [5.68, 4.517, 14.267], [0.246, 3.673, 13.662], [6.498, 1.78, 14.452], [2.634, 2.134, 15.956], [0.896, 8.38, 15.241], [3.913, 9.131, 16.127], [4.186, 8.373, 17.811], [8.125, 5.048, 15.432], [6.742, 8.344, 18.192], [0.105, 2.79, 16.418]]}, "structure_after_r2SCAN": {"cell_angstrom": [10.5, 10.5, 29.0], "elements": "O O O O O Si Si Si Si O Si Si O O O O O O O O Si Si O O Si Si O O O O Si O O Si Si O O Si O O Si Si Si Si O Si O O O O O O Si Si O O O Si O O O O O Si O O O O O Si O O Hf O Hf Hf Hf Hf O O O O O O O O O O O Hf O O O O O O O O O O O O O O Hf Hf Hf O O O O O Hf Hf Hf O O O O O Hf Hf Hf Hf Hf Hf O Hf O Hf Hf O O O O O Hf Hf O O Hf O O O O Ge O Ge O O Ge O O Y O Y O O O Y Y Ge O O O O", "tags": "0110100111100100111001010110001111000011111110111000011100000000001110012211112111212112212221211212122112122121212112121221222211221111212221121111111111111111111111", "positions_angstrom": [[1.5, 6.109, 8.547], [3.623, 5.744, 12.741], [0.257, 10.044, 16.276], [9.453, 1.032, 5.22], [1.368, 5.008, 11.574], [4.208, 8.184, 6.225], [9.647, 2.476, 6.015], [0.224, 3.883, 12.066], [0.556, 1.101, 10.443], [3.457, 9.474, 10.425], [6.867, 4.021, 9.339], [3.072, 6.487, 8.414], [7.533, 4.379, 7.916], [7.32, 5.323, 10.338], [8.498, 3.562, 5.601], [2.8, 2.696, 7.539], [1.945, 1.451, 9.649], [0.246, 2.492, 11.209], [1.933, 7.758, 11.884], [9.347, 2.106, 7.578], [7.524, 4.675, 6.33], [2.037, 6.207, 12.456], [7.769, 8.031, 7.659], [6.922, 6.776, 13.994], [6.704, 9.218, 7.689], [0.31, 7.128, 8.867], [8.212, 7.236, 11.885], [3.265, 4.152, 5.455], [8.193, 6.123, 5.945], [9.105, 8.671, 5.419], [6.744, 5.482, 14.986], [5.787, 2.858, 12.136], [9.683, 0.65, 9.635], [6.642, 1.777, 11.212], [9.963, 10.041, 5.731], [0.976, 9.902, 5.212], [5.645, 8.907, 6.504], [2.952, 1.328, 8.404], [5.638, 0.532, 10.914], [3.861, 1.765, 17.692], [8.704, 5.978, 10.996], [1.911, 8.977, 10.774], [8.078, 7.826, 13.436], [5.469, 2.732, 13.76], [9.701, 6.523, 9.865], [2.338, 2.895, 5.982], [7.878, 1.179, 12.066], [3.702, 6.611, 9.898], [5.297, 4.084, 9.54], [3.351, 7.867, 7.578], [0.69, 3.065, 5.85], [9.98, 10.101, 7.354], [4.397, 5.188, 6.093], [4.815, 10.164, 9.815], [5.848, 9.126, 9.1], [9.33, 4.721, 11.777], [5.934, 4.643, 5.89], [2.359, 10.478, 5.827], [3.961, 5.355, 7.661], [3.424, 9.337, 5.405], [2.252, 0.192, 7.459], [2.692, 1.472, 5.232], [4.458, 0.77, 8.667], [8.807, 7.499, 6.552], [10.143, 7.243, 7.415], [4.354, 6.725, 5.478], [1.042, 8.438, 9.503], [1.504, 6.2, 13.975], [7.316, 2.566, 9.947], [9.003, 0.622, 8.135], [7.481, 0.161, 7.705], [1.054, 10.277, 11.318], [4.002, 4.637, 23.262], [5.152, 2.886, 23.687], [8.195, 8.087, 19.586], [5.449, 2.946, 18.483], [0.279, 6.396, 18.343], [0.222, 9.811, 18.402], [10.402, 2.895, 23.691], [1.627, 9.922, 19.997], [1.575, 8.217, 18.051], [9.42, 2.687, 19.522], [2.71, 2.893, 23.638], [1.193, 1.348, 18.27], [5.472, 4.637, 21.873], [9.016, 0.656, 17.694], [9.316, 6.313, 19.803], [5.471, 8.139, 21.871], [10.398, 9.894, 23.686], [5.691, 9.794, 18.174], [7.956, 9.893, 23.637], [7.998, 8.142, 21.679], [5.473, 1.14, 21.868], [6.834, 9.845, 19.977], [2.707, 9.89, 23.634], [1.575, 4.448, 18.135], [4.315, 4.62, 18.042], [2.751, 1.145, 21.679], [9.343, 9.937, 19.88], [2.749, 8.144, 21.674], [6.494, 1.177, 18.157], [5.149, 9.889, 23.684], [5.147, 6.387, 23.686], [0.401, 6.463, 16.366], [5.593, 6.298, 18.232], [1.337, 9.895, 22.161], [2.857, 1.245, 19.518], [8.0, 4.641, 21.682], [10.398, 6.392, 23.687], [5.546, 5.973, 16.033], [7.955, 6.396, 23.637], [4.135, 6.512, 19.662], [6.59, 2.889, 22.162], [8.088, 1.074, 19.53], [1.34, 2.896, 22.163], [4.081, 10.032, 19.401], [6.821, 6.321, 19.973], [8.002, 1.145, 21.68], [4.125, 2.888, 19.974], [7.959, 2.893, 23.638], [2.977, 4.695, 19.582], [4.0, 8.138, 23.26], [9.25, 8.142, 23.265], [8.232, 4.58, 19.521], [6.586, 6.389, 22.162], [9.253, 4.642, 23.266], [2.706, 6.394, 23.63], [4.005, 1.139, 23.262], [3.308, 7.488, 15.239], [3.661, 5.52, 14.846], [6.588, 9.89, 22.161], [0.221, 8.144, 21.875], [1.561, 2.972, 20.058], [6.894, 2.875, 20.039], [2.729, 10.065, 15.636], [1.63, 6.408, 19.964], [9.254, 1.144, 23.266], [2.958, 8.211, 19.491], [0.223, 1.148, 21.875], [2.751, 4.639, 21.677], [1.335, 6.393, 22.158], [2.568, 4.198, 15.604], [9.695, 4.546, 18.001], [0.221, 4.643, 21.873], [5.478, 9.75, 16.14], [0.394, 3.072, 18.507], [9.583, 8.121, 18.12], [9.772, 0.982, 16.146], [6.812, 4.556, 18.097], [7.347, 9.314, 13.449], [7.665, 0.519, 13.671], [9.492, 7.876, 14.147], [9.109, 0.872, 14.556], [10.364, 4.604, 15.395], [4.008, 2.345, 14.206], [5.032, 5.521, 11.025], [5.67, 4.364, 14.212], [0.331, 3.546, 13.6], [6.512, 1.648, 14.388], [2.668, 1.914, 15.85], [0.904, 8.131, 15.181], [3.958, 8.916, 16.029], [4.218, 8.136, 17.71], [8.135, 4.843, 15.346], [6.786, 8.059, 18.101], [0.164, 2.509, 16.334]]}, "run_times": ["melt and quench of 2 cells with the learned potential PET-MAD, 64 runs (166 atoms): 2,985 to 5,822 s each on 4 vCPUs (AMD EPYC, Intel Xeon).", "r²SCAN relaxation, 128 runs (166 atoms): 103 to 894 s each on 16 vCPUs (AMD EPYC, Intel Xeon).", "HSE06 single point, 4 runs (166 atoms): 470 to 863 s each on 16 vCPUs (AMD EPYC, Intel Xeon)."]}